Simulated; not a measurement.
{"formula": "Ag2Nb2(P2O7)3", "space_group": "P6_3/m", "property": "spin–orbit splittings at the band edges", "method": {"name": "r²SCAN with spin–orbit coupling", "program": "dft", "known_error": "In our tests on 11 semiconductors with no atom heavier than tellurium, r²SCAN's split-off energies were typically 5% under the measured ones (in Carrier and Wei, arXiv:cond-mat/0403409), while its gaps are usually too narrow, and its spin splittings have had only one test against measurement (Sakano et al., arXiv:1205.3005)."}, "notes": ["The bands, and so the gap, were made self-consistent with spin–orbit coupling, with no atom moved.", "The crystal has an inversion, which with time reversal keeps every level twofold, so no band's spins are split.", "The remaining notes are on the crystal's structure and ground state.", "r²SCAN puts Cu's and Ag's filled d levels too high, so such a compound's gap is typically 0.8 to 1.5 eV too narrow, and can close."], "structure": {"cell": {"a": 9.076, "c": 12.809}, "sites": [["Ag", "2a", 0, 0, 0.25], ["Ag", "2b", 0, 0, 0], ["Nb", "4f", "1/3", "2/3", 0.0213], ["P", "12i", 0.0201, 0.3653, 0.635], ["O", "6h", 0.4438, 0.3963, 0.25], ["O", "12i", 0.059, 0.2263, 0.6276], ["O", "12i", 0.1378, 0.5222, 0.5689], ["O", "12i", 0.1665, 0.6876, 0.1085]], "relaxed_in": "r²SCAN", "starting_structure": "a guess, made by putting other elements into another crystal's structure, and relaxing or resizing it with learned potentials"}, "values": {"r²SCAN_gap_without_the_coupling_eV": 1.39, "r²SCAN_gap_with_the_coupling_eV": 1.29, "valence_top_at": "Γ", "conduction_bottom_at": "Γ", "valence_spin_splitting_meV": 0, "valence_spin_splitting_coefficient_α_eV_Å": 0, "conduction_spin_splitting_meV": 0, "conduction_spin_splitting_coefficient_α_eV_Å": 0}, "ground_state": {"method": "r²SCAN", "program": "dft", "energy_above_hull_meV_per_atom": 0, "magnetic_order": "none"}, "notes_on_the_results": {"notes": ["Without the coupling, neither edge is a threefold level that lies clear of the other bands, so no split-off energy is given."]}, "run_times": {"this_property": ["r²SCAN+SOC single point with band energies (62 atoms, 18 k-points, with a search for the band edges over many further k-points): 50 s on 16 vCPUs (AMD EPYC)."]}}